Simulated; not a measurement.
{"formula": "Na2TlBO3", "space_group": "Pmmn", "property": "band gap", "method": {"name": "HSE06, without phonons or spin–orbit coupling, but for the values that name the coupling", "program": "dft", "known_error": "In our tests on 56 compounds of Tl, Pb or Bi, HSE06 without spin–orbit coupling missed the measured gap by 0.5 eV on average, and was usually too wide."}, "notes": ["The change that spin–orbit coupling makes to the gap is from HSE06 made self-consistent with it.", "In our tests on 16 gaps under 4 eV, HSE06 with the coupling was 0.2 eV narrower than measured on average, and it can be 1 eV narrower in an ionic crystal.", "Coordinates of k are in the reciprocal axes of the conventional cell."], "values": {"band_gap_eV": 3.71, "gap_type": "direct", "valence_top_at": "zone-boundary point k = (0.5, 0.5, 0)", "conduction_bottom_at": "zone-boundary point k = (0.5, 0.5, 0)", "least_direct_gap_eV": 3.71, "band_gap_with_spin_orbit_eV": 3.5, "least_direct_gap_with_spin_orbit_eV": 3.5}, "structure": {"origin_choice": 2, "cell": {"a": 5.596, "b": 6.061, "c": 5.589}, "sites": [["Na", "4e", 0.25, 0.5196, 0.1088], ["Tl", "2a", 0.25, 0.25, 0.5716], ["B", "2b", 0.25, 0.75, 0.6849], ["O", "2b", 0.25, 0.75, 0.4386], ["O", "4f", 0.5371, 0.25, 0.1856]], "relaxed_in": "r²SCAN", "starting_structure": "a calculated one, made by putting other elements into a structure from the Materials Project or the Crystallography Open Database and relaxing it with the learned potential PET-OMat"}, "ground_state": {"method": "r²SCAN", "program": "dft", "energy_above_hull_meV_per_atom": 15, "band_gap_eV": 3.04, "band_gap_with_spin_orbit_eV": 2.83, "magnetic_order": "none"}, "run_times": {"this_property": ["HSE06 single point with band energies, 2 runs (14 atoms): 8 s (36 k-points, bands at 6 k-points) and 13 s (3×3×3 k-mesh, bands at 2 k-points) on 16 vCPUs.", "HSE06+SOC single point with band energies (14 atoms, 3×3×3 k-mesh, bands at 2 k-points): 40 s on 16 vCPUs (AMD EPYC).", "Together these used 16 vCPU-minutes."]}}